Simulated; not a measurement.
{"formula": "Fe7Ir", "space_group": "I4/mmm", "property": "electric field gradients and quadrupole couplings", "method": {"name": "r²SCAN", "program": "dft", "known_error": "These runs use the DFT code's usual PAW data, as the ground state did."}, "notes": ["The gradients are for atoms at rest. Vzz is the tensor's principal value of largest size. A coupling is the size of eQVzz/h, for the isotope's tabulated quadrupole moment Q (Stone, IAEA, INDC(NDS)-0833, 2021). A site's number counts its element's sites in the structure's order.", "Spin–orbit coupling is left out, which can move the gradients at and beside Ir. In our tests it moved some heavy elements' by next to nothing, and Bi's in Bi₂Se₃ by over half.", "The gradients are those of the magnetic state, whose order, uneven filling of the orbitals or slight distortion can give a site a gradient or an asymmetry that the structure's symmetry forbids. Where it makes a site's atoms differ, the largest is given. An NQR line leaves out the hyperfine field of that order, which would split it.", "The remaining notes are on the crystal's structure and ground state.", "The magnetic orders were compared without spin–orbit coupling, which is strong on Ir, and can change which is lowest.", "r²SCAN can give a metal moments that are too large, or that the real one lacks, and can choose the wrong order."], "caution": "Some of these results are doubtful; see the notes after them.", "structure": {"cell": {"a": 4.115, "c": 11.546}, "sites": [["Fe", "2a", 0, 0, 0], ["Fe", "4e", 0, 0, 0.2481], ["Fe", "8g", 0, 0.5, 0.1281], ["Ir", "2b", 0, 0, 0.5]], "relaxed_in": "r²SCAN", "starting_structure": "a calculated one from the Alexandria database"}, "values": {"sites": {"Fe1": {"Vzz_1e21_V_per_m2": -0.66, "asymmetry": 0.0}, "Fe2": {"Vzz_1e21_V_per_m2": 0.59, "asymmetry": 0.0}, "Fe3": {"Vzz_1e21_V_per_m2": 0.09, "asymmetry": 0.97}, "Ir": {"Vzz_1e21_V_per_m2": -0.29, "asymmetry": 0.0, "Vzz_axis": "along c", "isotope": "191Ir", "quadrupole_coupling_size_MHz": 5.63, "highest_NQR_line_MHz": 2.81}}}, "ground_state": {"method": "r²SCAN", "program": "dft", "energy_above_hull_meV_per_atom": 0, "magnetic_order": "ferromagnetic"}, "notes_on_the_results": {"notes": ["At Ir, a coarser mesh of k-points changes the gradient by 7%.", "By Löwdin's projections in the DFT code, Ir's d orbitals hold 8.14 electrons, and dxy + dx²−y² − (dxz + dyz)/2 − dz² is +0.01, with z along the axis of Vzz. These counts move charge from anions to cations, so they compare only between sites with like neighbours, and to about 0.03 electron. A positive imbalance makes Vzz more positive, but uneven p orbitals, which aren't counted, often outweigh it.", "The gradient at Ir is less sure than the known error says.", "At Fe1, Fe2 and Fe3, a coarser mesh of k-points may change the gradient by up to a quarter, or by 0.04 × 10²¹ V/m² where it is small.", "Where the asymmetry is near 1, Vzz's sign and axis say little."]}, "run_times": {"this_property": ["r²SCAN single point with electric field gradients (8 atoms, 4,000 k-points, spin-polarised): 24 s on 16 vCPUs (AMD EPYC).", "r²SCAN single point with electric field gradients on a coarser k-mesh as a check (8 atoms, 1,944 k-points, spin-polarised): 67 s on 4 vCPUs (Intel Xeon).", "r²SCAN single point (8 atoms, 864 k-points, spin-polarised): 73 s on 4 vCPUs (AMD EPYC).", "Together these used 16 vCPU-minutes."]}}